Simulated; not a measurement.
{"formula": "RbLiS", "space_group": "P4/nmm", "property": "Seebeck coefficient against doping and temperature", "of": {"carriers": "electrons"}, "method": {"name": "Boltzmann equation at a constant relaxation time, on HSE06's bands with spin–orbit coupling, as our own script fitted them to its levels and r²SCAN's", "program": "The DFT code and BoltzTraP2 26.3.1", "known_error": "In our only tests with gaps over 1 eV in r²SCAN, on three oxides and TiCoSb, whose gaps reach 2.2 eV, it fell short of all 14 measured coefficients, typically by a third."}, "notes": ["BoltzTraP2 interpolated the bands from 98 k-points that symmetry leaves distinct, and misses further points near the edges by about 3 meV.", "Each mass is that of one parabolic band with as many electrons and the same conductivity or Seebeck coefficient.", "The values without an axis are for grains of all orientations side by side.", "While one sign of carrier conducts, the coefficient depends on how the relaxation time changes with energy, and not on its length. The second set of values has scattering in proportion to the density of states, which in doped crystals missed measurements by more, nearly always falling short, and sometimes had the wrong sign.", "The highest power factor is sought among the dopings of 10¹⁷ to 10²¹ per cm³ that give the coefficient the carriers' own sign, and leave the Fermi level within 0.5 eV of the gap.", "Doping only moves the Fermi level in the static crystal's bands, which is crude at 10²¹ per cm³. Phonon drag and polarons are left out, and whether the crystal can be so doped or so heated isn't calculated.", "The remaining notes are on the crystal's structure and ground state.", "The gap in r²SCAN is typically 20 to 30% too narrow, by our tests."], "caution": "Some of these results are doubtful; see the notes after them.", "structure": {"origin_choice": 2, "cell": {"a": 4.41, "c": 7.266}, "sites": [["Rb", "2c", 0.25, 0.25, 0.3407], ["Li", "2a", 0.75, 0.25, 0], ["S", "2c", 0.25, 0.25, 0.8247]], "relaxed_in": "r²SCAN", "starting_structure": "a measured one from the Crystallography Open Database"}, "values": {"net_doping_per_cm3": [1e+18, 1e+19, 1e+20, 1e+21], "seebeck_coefficient_microvolt_per_K": {"300 K": [-354, -169, -49, null], "600 K": [-445, -251, -93, null], "900 K": [-500, -304, -131, null]}, "seebeck_coefficient_with_scattering_by_density_of_states_microvolt_per_K": {"300 K": [-304, -128, -26, null], "600 K": [-393, -202, -54, null], "900 K": [-444, -249, -81, null]}, "seebeck_coefficient_by_axis_microvolt_per_K": {"a": {"300 K": [-354, -169, -48, null], "600 K": [-444, -250, -92, null], "900 K": [-498, -303, -130, null]}, "c": {"300 K": [-354, -170, -50, null], "600 K": [-446, -253, -96, null], "900 K": [-502, -306, -133, null]}}, "conductivity_over_relaxation_time_1e18_per_ohm_m_s": {"300 K": [0.081, 0.8, 7.1, null], "600 K": [0.077, 0.77, 7.0, null], "900 K": [0.073, 0.73, 6.7, null]}, "conductivity_over_relaxation_time_by_axis_1e18_per_ohm_m_s": {"a": {"300 K": [0.075, 0.74, 6.5, null], "600 K": [0.071, 0.7, 6.3, null], "900 K": [0.067, 0.66, 6.1, null]}, "c": {"300 K": [0.094, 0.93, 8.4, null], "600 K": [0.09, 0.89, 8.2, null], "900 K": [0.086, 0.85, 8.0, null]}}, "fermi_level_above_the_conduction_band_bottom_eV": {"300 K": [-0.04, 0.04, 0.21, null], "600 K": [-0.14, -0.01, 0.2, null], "900 K": [-0.26, -0.07, 0.18, null]}, "conductivity_mass_in_electron_masses": {"300 K": [0.35, 0.35, 0.39, null], "600 K": [0.36, 0.37, 0.4, null], "900 K": [0.38, 0.39, 0.42, null]}, "seebeck_mass_in_electron_masses": {"300 K": [0.34, 0.34, 0.35, null], "600 K": [0.34, 0.34, 0.36, null], "900 K": [0.35, 0.35, 0.36, null]}, "highest_power_factor_over_relaxation_time_1e10_W_per_m_K2_s": {"300 K": 2.4, "600 K": 6.5, "900 K": 12}, "doping_at_that_power_factor_per_cm3": {"300 K": 2e+19, "600 K": 5e+19, "900 K": 9e+19}, "seebeck_coefficient_at_that_power_factor_microvolt_per_K": {"300 K": -137, "600 K": -135, "900 K": -138}, "gap_of_these_bands_eV": 3.8}, "ground_state": {"method": "r²SCAN", "program": "dft", "energy_above_hull_meV_per_atom": 0, "magnetic_order": "none"}, "notes_on_the_results": {"notes": ["The bands are r²SCAN's, corrected by a fit to HSE06's own levels at 58 k-points. Near the edges the fit misses a point that is left out of it by about 1 meV, on average.", "The bands have a gap of 3.80 eV, against a gap of 3.39 eV in r²SCAN with spin–orbit coupling.", "Within 0.3 eV of their bottom, the conduction bands have minima at Γ (one valley).", "A null Seebeck coefficient at one doping is where the Fermi level would lie over 0.5 eV beyond the gap, which wasn't calculated.", "The remaining notes are on the crystal's structure and ground state.", "Learned potentials relaxed some other structures of this formula and put them higher, and DFT didn't calculate them, so one may still be lower."]}, "run_times": {"this_property": ["r²SCAN+SOC single point with band energies, 2 runs (6 atoms, 64 k-points): 6 s (bands at 40 k-points) and 7 s (bands at 65 k-points) on 16 vCPUs (AMD EPYC).", "r²SCAN+SOC single point with band energies, 2 runs (6 atoms, 64 k-points): 8 s (bands at 12 k-points) and 13 s (bands at 21 k-points) on 4 vCPUs.", "Gaussian-process model of a hybrid's correction to the bands, 3 runs: 1 to 2 s each on 4 vCPUs (AMD EPYC), summing to 5 s.", "HSE06+SOC single point with band energies, 2 runs (6 atoms, 75 k-points, light settings): 26 s (bands at 26 k-points) and 34 s (bands at 20 k-points) on 16 vCPUs (AMD EPYC).", "BoltzTraP2, band interpolation and Boltzmann transport (6 atoms, 7 bands, 98 irreducible k-points): 6 s on 4 vCPUs (AMD EPYC).", "BoltzTraP2, band interpolation and search for valleys (6 atoms, 7 bands, 98 irreducible k-points): 3 s on 4 vCPUs (AMD EPYC).", "Together these used 22 vCPU-minutes."]}}